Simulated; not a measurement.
{"step": "Rh(acac)(CO)2* → Rh(acac)(CO)* + CO*", "covered_by": "H*, 8 in the cell, or 5.1 a nm²", "abbreviations": {"acac": "acetylacetonate, C5H7O2"}, "face": "Rh(111)", "about": "Part of a network of reactions for the thermal atomic layer deposition of Rh on itself. The slab was cut from the crystal at rev-vdW-DF2's lattice (a = 3.811 Å), and is 6.6 Å thick, with its lowest 50% of atoms held. In rev-vdW-DF2's tests of this slab with Cl, CO and an adatom, a finer k-mesh than the energies' moved an energy of adsorption by up to 0.01 eV (0.6%), a wider cell (where the site was the same) by 0.04 eV (2.1%), and more held layers by 0.06 eV (3.0%), where the percentages are of those energies' mean size. The clean slab has no moment in rev-vdW-DF2, but r²SCAN+rVV10 has a magnetic state that is 3 meV an atom lower, which isn't used.", "method": "Plane-wave PAW DFT in our DFT code. rev-vdW-DF2 made the structures and vibrations, from starts that learned potentials proposed, and r²SCAN+rVV10, optB88-vdW and RPBE are single points on those structures. optB88-vdW is close kin to rev-vdW-DF2, so their agreement shows little. RPBE has no dispersion, so it binds large fragments too weakly, to the slab and to each other. A star marks what is adsorbed. Energies are electronic, with no zero-point energy unless they say so. PET-MAD ran with D3 dispersion. The slab is Rh100, with its lowest 50 atoms held, in a cell of 1.57 nm² by 25 Å, with a dipole correction. Its k-mesh is 2×2 shifted for structures and 3×3 for energies, which are extrapolated from a Gaussian smearing of 0.2 eV. Each energy had a search for lower electronic states. rev-vdW-DF2's also tested for a magnet, and the other methods have spin only where it found one. In a bond or a structure the slab's atoms are marked (s) and the layer's (l), and z is from the slab's highest atom under the layer alone. Atoms count as bonded within 1.22 times the sum of their covalent radii plus 0.1 Å, and hollows of different stacking aren't told apart. Wavenumbers are with the slab held still, so by the reduced mass the stretch of a bond to one of its atoms is too low, by up to about half where that atom is much the lighter. The layer is held still too, so the stretch of a heavy atom's bond to one of its light atoms can be several times too low. The layer's copies are spectators, and whatever the equation names is added to them. Every structure has that same count, which stay whole on the slab but are arranged anew, and its energy is taken against the layer alone, as its own search arranged it, which needn't be the lowest way. What is added can squeeze the spectators into the rest of a small cell, which can cost more than on a wide face at this coverage. Only a metal atom that is added, bare or in a complex, may bond to spectators, and not if one of its ligands is their like. Any other bond to one counts as another species, and so as another step. Whether such a layer would form, or last at a process's temperature, isn't tested here. Each reactant and product is at its lowest found, in a cell of its own with the whole layer. But Rh(acac)(CO)2* was sought by landing the free molecule, so a lower form may lie behind a barrier. A path may pass through such a form, and the values still count from the given one.", "the_layer_alone_in_rev-vdW-DF2": {"copies_by_their_bonds": {"H to 3 Rh": 8}}, "search": "The learned potential PET-MAD began 18 scans and 40 guesses with the bonds half made, tried tops in 80 further arrangements of the spectators, and refined the lowest. DFT tried 3 of its lowest paths, and a lower one may exist. Moves between sites, of the spectators too, are taken to be faster than the step.", "known_errors": ["Against 15 barriers of small molecules on Ru, Rh, Ir and NiAl, derived from measurements (three are those of functionals that match molecular beams, one of them RPBE), the mean absolute error was 0.41 eV (46% of the mean size) in rev-vdW-DF2, 0.50 (55%) in r²SCAN+rVV10, 0.35 (39%) in optB88-vdW and 0.16 (18%) in RPBE. On average rev-vdW-DF2 put the 7 from the gas 0.56 eV (77%) too low, the 5 splittings on the surface 0.29 eV (31%) too low and the 3 recombinations 0.28 eV (22%) too high. In rev-vdW-DF2, 29 differences between them of over 0.2 eV (0.87 on average) were 58% off, and 86% had the right sign. So rev-vdW-DF2 missed our pass mark (0.2 eV and 25%, with differences under 50% off and 85% right in sign). RPBE met it. Trends between faces are barely tested. No measured case had a halogen, a precursor or a large ligand, or was on Mo or a silicide.", "In all 26 whole reactions that were checked against tabulated enthalpies (of metal halides, carbonyls and RuO₄), all four methods put the way from the gaseous precursor to the film too far uphill, by a mean 1.6 to 1.9 eV a molecule (47% to 57% of the mean size). Their spread doesn't show this error, and how it's shared among the steps is unknown.", "That check is of clean faces. Among spectators only two values were checked, water's binding among O on Ru and CO's barrier to burning among O on Rh (with 0.44 of a layer, against the measured 0.5), and the mean absolute error was 0.18 eV (20% of the mean size) in rev-vdW-DF2, 0.33 (37%) in r²SCAN+rVV10, 0.18 (21%) in optB88-vdW and 0.27 (30%) in RPBE. These are too few for a pass.", "A lower arrangement may exist. A fragment that is no step's reactant has seldom had such a start.", "Of 161 random states and tops on covered faces, a search twice as long from another seed found one lower by over 0.1 eV for 29 (18%), by 1.12 eV at most, and only a higher one for 25. It found one for 1 of the 2 that had none.", "In 14 random cases with no spin in the narrower cells, VASP's r²SCAN+rVV10 gave the saddles' heights over their two ends within 0.008 eV of this program's on average (1.0% of their mean size), and 0.04 eV at worst."], "outcome": "The top is a saddle that was converged on DFT's forces, with a negative curvature along its mode. DFT relaxations from its two sides gave the structures before and after it. Those could stop at 0.05 eV/Å, so either may be a shelf and no true minimum.", "top_above_the_reactants_eV": {"covered": {"rev-vdW-DF2": 0.29, "r²SCAN+rVV10": 0.29, "optB88-vdW": 0.29, "RPBE": 0.29, "range": "0.00 eV, 0% of their mean size (0.00 eV without RPBE)"}, "clean": {"rev-vdW-DF2": 0.24, "r²SCAN+rVV10": 0.23, "optB88-vdW": 0.25, "RPBE": 0.24}}, "top_above_the_free_molecule_eV": {"covered": {"rev-vdW-DF2": -2.88, "r²SCAN+rVV10": -3.53, "optB88-vdW": -2.92, "RPBE": -0.38, "range": "3.15 eV, 130% of their mean size (0.65 eV without RPBE)", "signs": "agree"}, "clean": {"rev-vdW-DF2": -3.03, "r²SCAN+rVV10": -3.71, "optB88-vdW": -3.02, "RPBE": -0.44}}, "rise_of_the_top_from_the_clean_face_eV": {"rev-vdW-DF2": 0.15, "r²SCAN+rVV10": 0.18, "optB88-vdW": 0.1, "RPBE": 0.06, "range": "0.12 eV, 98% of their mean size (0.08 eV without RPBE)", "signs": "agree"}, "entrance": "PET-MAD pressed the molecule through the layer onto the slab and lifted it off in several ways, and DFT relaxed only the highest point of the lowest one or two, with the height of its centre held and springs that keep its bonds from stretching far, which can raise it. A point whose layer then moved by over 0.8 Å is passed over, so the easiest way in may be lower. It lay 2.9 Å from the slab, and at -0.90 eV against the free molecule in rev-vdW-DF2. So no clear barrier over the gas was seen, but the potential may hide one further in.", "rates": {"about": "By transition-state theory, at kT/h over the highest in free energy of the top and the two sides, with no tunnelling, diffusion or count of equivalent paths. Where two fragments meet, a constant is per site, and is to be multiplied by both coverages. The adsorbate's atoms vibrate harmonically on a rigid slab, with imaginary modes and those under 50 cm⁻¹ raised to that, which understates the entropy of what is loosely bound. They leave out the layer's own vibrations and the entropy of its arrangements. The products apart have no energy here, so no rise to them is counted.", "°C": [200, 300, 400], "forward": {"rev-vdW-DF2_zero_point_change_to_the_top_eV": -0.03, "rev-vdW-DF2_prefactor_over_the_top_at_300_°C_per_s": "9.7e+12", "log10_rate_constant_per_s": {"rev-vdW-DF2": [10.2, 10.7, 11.1], "r²SCAN+rVV10": [10.1, 10.7, 11.0], "optB88-vdW": [10.1, 10.6, 11.0], "RPBE": [10.2, 10.7, 11.1], "range": [0.1, 0.1, 0.1], "range_without_RPBE": [0.1, 0.1, 0.1]}}, "from_the_gas": {"about": "Of an ideal gas that is trapped at every collision, and then either leaves or takes this step, on 15 sites a nm². It assumes a free way to where the path begins, which may be a ready hole in the layer, so the real chance may be orders of magnitude lower.", "collisions_per_site_and_s_at_10_Pa": [5000.0, 4600.0, 4200.0], "log10_chance_per_collision_if_the_way_in_is_free": {"rev-vdW-DF2": [0.0, 0.0, 0.0], "r²SCAN+rVV10": [0.0, 0.0, 0.0], "optB88-vdW": [0.0, 0.0, 0.0], "RPBE": [-2.0, -2.6, -3.0], "range": [2.0, 2.6, 3.0], "range_without_RPBE": [0.0, 0.0, 0.0]}}}, "in_rev-vdW-DF2": {"apart": {"Rh(acac)(CO)2*": "Rh to 3 Rh; C to 1 Rh (×3)"}, "along_the_path": {"before": {"eV_against_the_top_on_the_structures_mesh": -0.3, "parting_Rh1–C16_Å": 2.03, "bonded": "Rh to 3 Rh; C to 1 Rh (×3)"}, "top": {"eV_against_the_top_on_the_structures_mesh": 0.0, "parting_Rh1–C16_Å": 2.66, "bonded": "Rh to 3 Rh; C to 1 Rh (×2); C to 2 Rh"}, "after": {"eV_against_the_top_on_the_structures_mesh": -0.36, "parting_Rh1–C16_Å": 3.27, "bonded": "Rh to 3 Rh; O to 1 Rh; C to 1 Rh (×2); C to 3 Rh"}}, "at_the_top": {"bonds_to_the_slab_Å": {"Rh1–Rh(s)": [2.47, 2.65, 2.75], "C8–Rh(s)": [2.26], "C16–Rh(s)": [1.87, 2.53], "C18–Rh(s)": [1.99]}, "own_bonds_Å": {"C2–C6": 1.5, "Rh1–O7": 2.09, "C6–O7": 1.28, "C6–C8": 1.45, "C8–C10": 1.47, "C10–C11": 1.5, "Rh1–O15": 2.09, "C10–O15": 1.26, "C16–O17": 1.17, "Rh1–C18": 2.0, "C18–O19": 1.18}, "bader_charge_e": -0.25, "bader_charges_e": {"Rh1": 0.6, "C2": 0.01, "C6": 0.76, "O7": -1.08, "C8": -0.12, "C10": 0.81, "C11": 0.0, "O15": -1.06, "C16": 0.87, "O17": -1.09, "C18": 0.83, "O19": -1.08}, "work_function_eV": {"the_layer_alone": 5.48, "with_it": 4.98}, "wavenumbers_cm-1": "231i 39 47 55 63 78 96 111 141 144 155 165 171 196 215 227 237 248 269 346 386 393 421 427 435 447 492 565 597 656 816 894 910 970 978 993 1000 1151 1203 1332 1336 1352 1391 1401 1417 1419 1436 1488 1814 1892 2921 2928 2990 2994 3033 3037 3042", "to_the_nearest_spectators_Å": ["H9–H(l) 2.79", "H5–H(l) 3.17", "O19–H(l) 3.18"], "structure_Å": "Rh1 0.00 0.00 2.07; C2 -4.01 -1.39 3.15; H3 -4.02 -1.31 4.25; H4 -4.99 -1.07 2.76; H5 -3.82 -2.44 2.89; C6 -2.89 -0.52 2.64; O7 -1.73 -1.05 2.60; C8 -3.15 0.88 2.37; H9 -4.18 1.19 2.60; C10 -2.16 1.86 2.81; C11 -2.67 3.20 3.29; H12 -2.87 3.12 4.37; H13 -3.60 3.48 2.78; H14 -1.90 3.97 3.15; O15 -0.93 1.63 2.99; C16 0.92 -2.48 1.77; O17 1.09 -2.88 2.85; C18 1.82 0.81 2.16; O19 2.50 1.14 3.07; Rh(s) 0.55 -1.69 0.11; Rh(s) -0.82 0.70 -0.15; Rh(s) 1.86 0.70 0.18; Rh(s) -3.44 0.69 0.14; Rh(s) 1.87 -4.02 0.00; H(l) -6.15 2.25 0.95; H(l) -4.85 -4.74 0.96; H(l) 4.58 2.27 0.95"}}, "run_times": ["a search for a fragment's layers with the learned potential PET-MAD (137 atoms): 1,607 s on 16 vCPUs (AMD EPYC).", "anneals by molecular dynamics, and relaxations with a learned potential, and not DFT (108 atoms): 67 s on one shared H100.", "relaxations with a learned potential, and not DFT (108 atoms): 1 s on one shared H100.", "rev-vdW-DF2 relaxation of a slab in our DFT code, 4 runs (108 atoms): 54 to 100 s each on 16 vCPUs (AMD EPYC, Intel Xeon).", "rev-vdW-DF2 single point on a slab in our DFT code, with a search for lower electronic states, 4 runs (108 to 127 atoms): 47 to 1,114 s each on 16 vCPUs (AMD EPYC).", "a search for a fragment's poses with the learned potential PET-MAD (119 atoms): 940 s on 16 vCPUs (AMD EPYC).", "a search for a step's saddles with the learned potential PET-MAD, 2 runs (119 to 127 atoms): 701 to 1,342 s each on 16 vCPUs (AMD EPYC).", "a search for a fragment's poses among spectators with the learned potential PET-MAD (127 atoms): 1,590 s on 16 vCPUs (AMD EPYC).", "rev-vdW-DF2 search for a saddle and its ends in our DFT code, with the learned potential PET-MAD choosing the steps (127 atoms): 1,736 s on 16 vCPUs (AMD EPYC).", "r²SCAN+rVV10 single point on a slab in our DFT code, with a search for lower electronic states, 2 runs (108 to 127 atoms): 353 to 433 s each on 16 vCPUs (AMD EPYC).", "optB88-vdW single point on a slab in our DFT code, with a search for lower electronic states, 2 runs (108 to 127 atoms): 94 to 99 s each on 16 vCPUs (AMD EPYC).", "RPBE single point on a slab in our DFT code, with a search for lower electronic states, 2 runs (108 to 127 atoms): 66 to 100 s each on 16 vCPUs (AMD EPYC).", "rev-vdW-DF2 force constants of an adsorbate by finite differences in our DFT code, 4 runs (127 atoms): 802 to 1,127 s each on 16 vCPUs (AMD EPYC)."]}